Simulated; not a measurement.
{"material": "amorphous In₈₁Ge₁₉ oxide", "family": "amorphous oxide semiconductors", "design": {"base": "In", "second": "Ge", "second_percent": 19, "third": null, "third_percent": 0, "fourth": null, "fourth_percent": 0}, "nominal_atomic_percent": {"Ge": 7.32, "In": 31.21, "O": 61.46}, "method": "One cell of this glass, which learned potentials quenched from the melt and DFT then relaxed. One cell's values scatter about the glass's. Springs kept the hot anions from pairing. So fast a quench leaves more disorder than a real glass has, and the composition may really crystallise or unmix. VASP then calculated the cells in r²SCAN+rVV10 at one k-point, without spin. A cell counts as relaxed if no force is over 0.15 eV/Å. A learned potential proposes how the ions follow a strain or a field, and directions in which it slides are pinned. That can leave one cell's modulus a fifth too high. The moduli are Voigt's averages, an upper bound. Neighbours are counted within 1.32 times the cation's usual distance to its three nearest anions, and their means are over the cations. The mean bond length averages each kind of bond's median. The formation energy is from the elements' crystals and molecules, whose runs had their own cutoff and k-meshes, with no correction. The electrons' responses are plain r²SCAN's. The spectrum is of independent electrons on a finer mesh, with the empty bands raised by HSE06's shift. Tauc's line is fitted where α is 30,000 to 200,000 per cm, and no gap is given where it ends well below the cells' lowest transitions. The index is at 633 nm, from ε∞ in a finite field, with that spectrum's dispersion.", "check_against_measurements": {"summary": "Against measurements on dense films and bulk glasses of oxides and oxynitrides, this method's mean error, and its root-mean-square error in a change, were: density 1% low and 5% (45 cases); Young's modulus 18% low and 21% (29 cases); index 1% high and 3% (34 cases); dielectric constant κ 3% low and 37% (76 cases); Tauc gap 13% low and 23% (31 cases, and 1 with no value). Over amorphous materials of all sorts, they were 1% high and 2% for 50 bond lengths, and 1% high and 13% for 53 coordination numbers. No formation energy or thermal conductivity was compared.", "properties": {"density": {"bar": "met", "least_change_taken_as_resolved": "12%"}, "Young's modulus": {"bar": "missed, with an error in a change of 21% (23% among films), against a bar of 11% and 64% for predicting no change", "least_change_taken_as_resolved": "26%"}, "refractive index": {"bar": "missed, with an error in a change of 4.1% among films, against a bar of 3.5% and 19% for predicting no change", "least_change_taken_as_resolved": "7%"}, "dielectric constant κ": {"bar": "missed, with an error in a change of 37% (45% among films), against a bar of 15% and 90% for predicting no change", "least_change_taken_as_resolved": "57%"}, "mean bond length": {"bar": "missed, with an error in a change of 2.7% among films, against a bar of 2% and 22% for predicting no change", "least_change_taken_as_resolved": "4%"}, "mean coordination number": {"bar": "missed, with an error in a change of 13% (15% among films), against a bar of 10% and 69% for predicting no change", "least_change_taken_as_resolved": "17%"}}}, "atoms_in_the_cell": {"Ge": 8, "In": 32, "O": 64}, "density_g_per_cm3": 6.652, "youngs_modulus_gpa": 116.475, "mean_coordination": 5.625, "mean_bond_length_angstrom": 2.124, "formation_energy_ev_per_atom": -1.785, "bulk_modulus_gpa": 113.895, "shear_modulus_gpa": 43.802, "failures": [], "structure_from_the_learned_potential": {"cubic_cell_side_angstrom": 10.983, "positions_angstrom": {"Ge": [[5.175, 1.723, 7.902], [1.651, 7.431, 0.947], [3.291, 0.33, 5.513], [2.074, 5.857, 9.486], [7.715, 9.356, 1.093], [5.222, 7.171, 5.757], [10.073, 5.976, 7.069], [6.608, 1.446, 1.419]], "In": [[8.248, 7.567, 4.309], [5.095, 6.658, 10.576], [0.983, 2.211, 4.275], [1.65, 4.34, 1.855], [4.158, 3.594, 10.807], [9.673, 2.449, 6.975], [10.638, 9.338, 2.133], [6.038, 4.594, 2.478], [0.55, 6.408, 4.279], [8.01, 10.118, 6.91], [5.868, 9.93, 3.645], [1.964, 3.22, 7.289], [1.498, 1.153, 0.41], [10.799, 8.686, 9.305], [8.94, 4.235, 4.092], [5.285, 4.794, 7.651], [3.569, 4.534, 4.542], [9.342, 6.321, 1.279], [0.054, 9.88, 5.586], [9.342, 3.0, 1.434], [3.077, 8.368, 3.388], [7.602, 7.73, 9.046], [2.16, 8.008, 6.895], [1.889, 0.125, 8.402], [9.338, 0.538, 10.063], [7.469, 3.799, 9.717], [4.192, 9.664, 0.432], [8.948, 0.813, 4.31], [3.738, 1.791, 2.528], [6.21, 2.107, 5.044], [10.678, 3.525, 9.572], [4.904, 9.554, 8.215]], "O": [[9.952, 2.394, 3.383], [9.206, 8.797, 5.685], [8.874, 9.732, 9.001], [0.308, 3.23, 5.937], [4.801, 8.726, 2.219], [6.669, 8.668, 7.447], [9.109, 4.566, 10.843], [10.589, 2.049, 0.111], [6.267, 5.892, 6.215], [5.781, 4.956, 0.501], [7.749, 9.148, 2.83], [9.42, 5.9, 5.337], [9.541, 4.487, 7.821], [7.182, 0.062, 5.055], [6.133, 0.341, 8.401], [1.479, 8.336, 4.856], [9.56, 7.149, 8.313], [3.429, 10.188, 9.56], [3.451, 4.489, 6.639], [7.435, 2.938, 2.405], [4.855, 0.903, 6.159], [3.257, 7.623, 0.202], [7.879, 1.8, 0.219], [1.42, 5.73, 0.146], [0.7, 6.376, 6.463], [6.261, 8.214, 4.81], [6.652, 5.772, 9.098], [5.695, 8.512, 10.04], [6.101, 2.941, 6.984], [9.607, 0.444, 6.353], [7.824, 5.756, 2.981], [0.619, 1.936, 8.338], [3.775, 4.055, 2.252], [3.144, 0.28, 1.249], [6.45, 10.584, 0.846], [10.39, 4.753, 2.261], [3.217, 2.058, 4.544], [1.546, 4.518, 4.033], [1.681, 9.052, 1.816], [2.168, 3.145, 10.894], [0.488, 10.668, 10.099], [1.499, 0.561, 5.639], [3.776, 5.371, 9.443], [4.202, 7.599, 7.167], [1.144, 4.672, 8.631], [10.057, 7.493, 3.033], [8.853, 2.292, 8.9], [8.261, 2.727, 5.339], [5.824, 1.017, 3.05], [1.552, 2.208, 2.3], [3.2, 10.08, 6.901], [1.666, 7.441, 8.917], [7.973, 7.753, 0.319], [3.39, 1.835, 8.185], [3.955, 6.711, 4.559], [5.112, 2.106, 0.869], [10.888, 7.801, 0.36], [1.883, 6.587, 2.51], [10.587, 10.688, 3.669], [0.694, 9.473, 7.554], [9.223, 10.275, 0.884], [5.506, 3.131, 9.279], [3.788, 10.256, 4.186], [5.542, 3.93, 4.318]]}}, "structure_relaxed_by_dft": {"cubic_cell_side_angstrom": 10.964, "positions_angstrom": {"Ge": [[5.182, 1.72, 7.9], [1.65, 7.417, 0.935], [3.285, 0.333, 5.514], [2.078, 5.85, 9.462], [7.697, 9.344, 1.082], [5.224, 7.16, 5.762], [10.076, 5.956, 7.061], [6.589, 1.448, 1.416]], "In": [[8.233, 7.556, 4.307], [5.113, 6.639, 10.556], [0.965, 2.206, 4.271], [1.635, 4.325, 1.85], [4.136, 3.574, 10.781], [9.638, 2.444, 6.97], [10.627, 9.331, 2.127], [6.029, 4.601, 2.473], [0.548, 6.4, 4.265], [7.97, 10.117, 6.905], [5.854, 9.918, 3.64], [1.953, 3.207, 7.258], [1.491, 1.135, 0.41], [10.781, 8.677, 9.287], [8.923, 4.231, 4.098], [5.28, 4.793, 7.633], [3.553, 4.529, 4.535], [9.327, 6.311, 1.28], [0.041, 9.865, 5.584], [9.323, 2.996, 1.434], [3.069, 8.358, 3.382], [7.605, 7.713, 9.018], [2.164, 7.99, 6.874], [1.883, 0.129, 8.374], [9.323, 0.542, 10.038], [7.46, 3.789, 9.705], [4.18, 9.647, 0.423], [8.92, 0.803, 4.291], [3.727, 1.776, 2.535], [6.199, 2.114, 5.038], [10.688, 3.521, 9.575], [4.903, 9.527, 8.204]], "O": [[9.927, 2.383, 3.374], [9.176, 8.789, 5.687], [8.845, 9.712, 8.983], [0.284, 3.236, 5.923], [4.798, 8.708, 2.216], [6.653, 8.627, 7.417], [9.1, 4.564, 10.834], [10.568, 2.036, 0.124], [6.279, 5.869, 6.184], [5.796, 4.925, 0.488], [7.747, 9.154, 2.829], [9.414, 5.893, 5.331], [9.53, 4.474, 7.823], [7.159, 0.065, 5.05], [6.162, 0.324, 8.361], [1.469, 8.34, 4.839], [9.562, 7.133, 8.306], [3.43, 10.202, 9.536], [3.451, 4.475, 6.63], [7.41, 2.933, 2.409], [4.85, 0.906, 6.155], [3.267, 7.595, 0.191], [7.86, 1.806, 0.216], [1.41, 5.709, 0.14], [0.72, 6.365, 6.445], [6.243, 8.209, 4.797], [6.652, 5.759, 9.073], [5.695, 8.508, 10.028], [6.109, 2.946, 6.974], [9.582, 0.447, 6.336], [7.808, 5.756, 2.977], [0.611, 1.931, 8.33], [3.76, 4.052, 2.222], [3.134, 0.27, 1.255], [6.426, 10.573, 0.844], [10.377, 4.748, 2.276], [3.199, 2.068, 4.552], [1.535, 4.505, 4.027], [1.692, 9.045, 1.796], [2.135, 3.129, 10.859], [0.488, 10.642, 10.082], [1.494, 0.574, 5.677], [3.783, 5.351, 9.427], [4.202, 7.546, 7.19], [1.146, 4.672, 8.593], [10.039, 7.489, 3.027], [8.826, 2.287, 8.891], [8.242, 2.727, 5.334], [5.805, 1.022, 3.052], [1.543, 2.192, 2.299], [3.216, 10.029, 6.877], [1.67, 7.439, 8.903], [7.956, 7.735, 0.318], [3.386, 1.837, 8.165], [3.932, 6.707, 4.574], [5.082, 2.085, 0.859], [10.862, 7.787, 0.354], [1.882, 6.576, 2.506], [10.589, 10.685, 3.664], [0.694, 9.456, 7.539], [9.207, 10.273, 0.877], [5.507, 3.091, 9.276], [3.767, 10.259, 4.163], [5.52, 3.925, 4.303]]}}, "run_times": ["melt and quench on the learned potential PET-MAD-S 1.6 (with VASP's single points, to correct its pressure), 6 runs (101 to 104 atoms): 2,637 to 5,489 s each on 16 vCPUs (AMD EPYC, Intel Xeon).", "r²SCAN+rVV10 relaxation in VASP, 6 runs (101 to 104 atoms): 1,058 to 6,296 s each on 16 vCPUs (AMD EPYC, Intel Xeon).", "r²SCAN response to a field in VASP, 4 runs (101 to 104 atoms): 2,121 to 4,341 s each on 16 vCPUs (AMD EPYC).", "r²SCAN+rVV10 force constants in VASP, 4 runs (101 to 104 atoms): 1,469 to 2,327 s each on 16 vCPUs (AMD EPYC).", "r²SCAN+rVV10 elastic constants in VASP, 5 runs (101 to 104 atoms): 2,611 to 4,017 s each on 16 vCPUs (AMD EPYC).", "HSE06 levels in VASP, 4 runs (101 to 104 atoms): 370 to 423 s each on 16 vCPUs (AMD EPYC).", "r²SCAN optical spectrum in VASP, 4 runs (101 to 104 atoms): 1,269 to 2,277 s each on 16 vCPUs (AMD EPYC, Intel Xeon).", "r²SCAN+rVV10 elastic constants in VASP, with no result: 2,237 s on 16 vCPUs (AMD EPYC)."]}